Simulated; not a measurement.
{"film": "amorphous In–Zn oxide (In:Zn = 1:1)", "defect": "one added F", "series": "Added F atoms in amorphous In–Zn oxide (In:Zn = 1:1), from site to site", "method": "Plane-wave PAW DFT in our DFT code, at the one k-point (¼, ¼, ¼) and at the film's own fixed lattice. r²SCAN found the structures, with the middle of a smooth cutoff at 330 eV in the searches and then at 540 eV. HSE06, DD-PBE0 and HISS are single points at those structures, at 510 eV. DD-PBE0 has 1/ε∞ = 0.248 of exact exchange, by the film's calculated ε∞, and HISS is a double range-separated hybrid. An even number of electrons was relaxed without spin, and then tested for a lower magnetic state in r²SCAN, but not in the hybrids. \"HSE06, relaxed\" is no single point, but has each structure converged again in HSE06. At each charge DFT relaxed starting structures about the site. Where a first round of those gave a form of the wanted sort, with an even number of electrons, a learned potential proposed more. The lowest form of that sort was taken, which needn't be the lowest in the cell. Where hops were searched, it then settled, step by step, into any lower minimum that it reaches with its charge kept, either over less than 0.2 eV or, if that minimum is no hop away, by a way no higher than its lowest hop. The film wasn't annealed about it. Only the ion F⁻ was searched, between the film's atoms or in the place of an O that it pushes out. The first starts lay within about 3.5 Å of the chosen O, and were followed wherever they relaxed to. A formation energy has the Fermi level at the same method's conduction edge, counts F from ½F₂ at rest, and has Kumagai and Oba's correction for a charge's images. The edges are from a 2×2×2 mesh through Γ. Electrons that spread over more than a quarter of the atoms are the band's, and give no value. Atoms' charges and spins, lengths and harmonic wavenumbers are r²SCAN's, the last with all but the defect's own atoms held. A free energy adds the ideal gases, those atoms' modes and an O₂'s spin states, less the chosen O's three modes for each O of the film that those atoms include or replace, and no other change in the film's vibrations or edges. To see whether the glass itself had relaxed, each of r²SCAN's forms was undone and relaxed, which can miss a gain. A form one hop away wasn't, and may include one. It's the end of a hop that was recorded, and others may end lower. In, Ga and Zn count as bonded to O, F or N within 2.65, 2.35 and 2.5 Å, and to Cl within 0.35 more. Two anions are bonded within 2.1 Å, or 2.3 with Cl. A metal's count of O leaves out an added O₂. Its bond to O is broken or made if it passes that length by 0.15 Å on both sides. Coordinates are in Å from the middle of the defect's anions, or from the O that has most of a lone hole, as are a form's distances to the chosen site and to other forms. The film's change leaves out any atom that is added or taken out, with its bonds.", "film's_making": "The film is modelled by 7 cubic, periodic and stoichiometric cells of 162 atoms, with no surface and no hydrogen of their own. A learned potential cooled each from a melt, at 10 K/ps from 1,900 to 700 K, at no pressure. 5 more of this film's cells were dropped for beginning to crystallise. r²SCAN relaxed the cells to zero pressure, though a cube keeps a shear stress of about 1 GPa, and aged them: it put a vacancy (neutral, and +2) or a proton at each O, or a hydride beside each metal atom, relaxed, undid that and relaxed again, and kept any form that was over 0.04 eV lower with no O–O or metal–metal bond. A wider search can still find lower ones. A sputtered or ALD film isn't made so, and its structure may differ.", "known_errors": "At 30 sites of ten such defects in three compositions, r²SCAN's search was repeated with up to twice the starts and other random shakes. Of their 55 forms, 51 kept their energy within 0.05 eV. The other four differed by 0.3 to 0.5 eV (20 to 35% of r²SCAN's mean gap), two each way, so a search can miss a lower form. In cells four times as large, relaxed again in r²SCAN at the lower cutoff and with no new search, 55 formation energies moved by 0.13 eV, and 39 levels by 0.12 (root mean squares; both about 9% of that gap). Those of charged added O, of two holes and of two trapped electrons moved by up to 0.5. At the same structures, 16 r²SCAN levels differed in VASP by 0.04 eV, and 47 formation energies by 0.08 (root mean squares; 3 and 6% of that gap).", "lab_check": "No energy or level of this defect in an amorphous film was compared with a measurement, so those and their trends with composition are unchecked. In crystals, the enthalpies of making ZnF₂ and GaF₃ from their metals' oxides and F₂, with O₂ given off, were compared with measured ones, at 298 K and with r²SCAN's harmonic modes. HSE06's were 2.5% off (0.05 eV for each F; a root mean square), within our bar of 0.2 eV, r²SCAN's and DD-PBE0's 3%, and HISS's 6%. HSE06's gap of amorphous InGaZnO₄ is 21% under measured ones, and DD-PBE0's and HISS's are 8 to 9% over.", "cell": {"atoms": "In36 Zn36 O90", "side_Å": 12.82, "film's_density_g/cm³": 6.32}, "site": "cell 1, site 74, an O that was chosen at random, apart from its cell's others", "cell's_gap_eV": {"r²SCAN": 1.0, "HSE06": 2.09, "DD-PBE0": 2.76, "HISS": 2.97, "HSE06, relaxed": 2.17}, "calculated_static_permittivity_in_the_correction": 14.6, "charges": [{"charge": "−1", "starting_structures": "45", "it_is": "a fluoride ion", "its_anions": [{"atom": "F", "its_metals_(and_how_many_O_each_has)": "In at 2.12 Å (5 O), Zn at 2.27 Å (4 O), Zn at 2.38 Å (4 O)", "Bader_charge_e": -0.81}], "from_the_chosen_site_Å": 2.96, "film's_change": {"furthest_move": "O by 0.61 Å", "move_over_0.5_Å": "2 O", "bonds_broken": "1 In–O", "bonds_made": "2 In–O"}, "atoms_within_3.5_Å_xyz": "F 0.00 0.00 0.00; In -1.27 1.70 0.10; Zn 1.33 0.05 -1.83; Zn 1.85 -1.15 0.95; O 1.79 -1.64 -1.00; O 0.73 -0.76 2.47; Zn 0.43 1.17 2.49; O 0.31 2.58 1.12; O -0.39 0.47 -2.83; O 1.86 1.88 -1.25; O -1.41 -2.58 0.51; In 0.04 -2.83 -1.08; O -1.80 0.53 2.39; O -2.85 0.76 -0.77; In -1.37 -1.59 2.30; O -1.57 -2.03 -2.20", "its_own_atoms'_wavenumbers_cm⁻¹": [380, 224, 169], "formation_energy_eV": {"r²SCAN": -3.07, "HSE06": -2.92, "DD-PBE0": -3.23, "HISS": -3.51, "HSE06, relaxed": -2.95}, "of_which_the_images'_correction_in_r²SCAN_eV": 0.08, "to_add_for_a_free_energy_eV": {"against": "1 bar of F₂", "100 °C": 0.31}}], "note_on_the_runs": "A run of rough relaxations has up to four, with the time of all and the steps of the longest.", "run_times": ["rough r²SCAN relaxations of a search, in our DFT code, 13 runs (162 to 163 atoms): 104 to 725 s each on 4 vCPUs (AMD EPYC).", "relaxations with a learned potential, and not DFT (163 atoms): 7 s on one shared H100.", "r²SCAN relaxation and single point, in our DFT code, 2 runs (162 to 163 atoms): 397 to 398 s each on 8 vCPUs (Intel Xeon).", "single points in HSE06, DD-PBE0, HISS, with the search for lower states, in our DFT code (163 atoms): 49 s on one H100.", "HSE06 relaxation and single point, in our DFT code (163 atoms): 22 s on one H100.", "r²SCAN force constants by finite differences, in our DFT code, 2 runs (162 to 163 atoms): 172 to 273 s each on 8 vCPUs (AMD EPYC).", "the molecule F₂ in each method, with its modes, in our DFT code (2 atoms): 193 s on 8 vCPUs (Intel Xeon).", "rough r²SCAN relaxations of a search, in our DFT code (162 atoms): 13 s on one H200.", "r²SCAN relaxation and single point, in our DFT code (162 atoms): 11 s on one H200.", "single points in HSE06, DD-PBE0, HISS, with the search for lower states, in our DFT code (162 atoms): 38 s on one H200.", "HSE06 relaxation and single point, in our DFT code (162 atoms): 19 s on one H200.", "single points in r²SCAN, HSE06, DD-PBE0, HISS, with the search for lower states, in our DFT code (162 atoms): 113 s on one H200.", "single points in HSE06, with the search for lower states, in our DFT code (162 atoms): 45 s on one H200."]}